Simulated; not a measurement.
{"formula": "NaSb(PO4)2", "space_group": "C2/m", "property": "band gap", "method": {"name": "HSE06, without phonons or spin–orbit coupling, but for the values that name the coupling", "program": "dft", "known_error": "In our tests on crystals other than halides to which it gave 4 to 6 eV, HSE06 missed 14 measured band gaps by 0.4 eV on average, nearly always too narrow, and 28 edges of absorption by as much, either way."}, "notes": ["The change that spin–orbit coupling makes to the gap is from HSE06 made self-consistent with it.", "Coordinates of k are in the reciprocal axes of the conventional cell."], "values": {"band_gap_eV": 4.54, "gap_type": "indirect", "valence_top_at": "zone-boundary point k = (1, 0, 0)", "conduction_bottom_at": "Γ", "least_direct_gap_eV": 4.76, "least_direct_gap_at": "zone-boundary point k = (1, 0, 0)", "band_gap_with_spin_orbit_eV": 4.55, "least_direct_gap_with_spin_orbit_eV": 4.77}, "structure": {"cell": {"a": 8.009, "b": 5.22, "c": 7.369, "beta": 89.99}, "sites": [["Na", "2a", 0, 0, 0], ["Sb", "2c", 0, 0, 0.5], ["P", "4i", 0.3543, 0, 0.2824], ["O", "4i", 0.2395, 0, 0.4534], ["O", "4i", 0.2733, 0, 0.1038], ["O", "8j", 0.0297, 0.259, 0.693]], "relaxed_in": "r²SCAN", "starting_structure": "a calculated one, made by putting other elements into a structure from the Materials Project or the Crystallography Open Database and relaxing it with the learned potential PET-OMat"}, "ground_state": {"method": "r²SCAN", "program": "dft", "energy_above_hull_meV_per_atom": 9, "band_gap_eV": 3.42, "band_gap_with_spin_orbit_eV": 3.42, "magnetic_order": "none"}, "run_times": {"this_property": ["HSE06 single point with band energies (12 atoms, 32 k-points, bands at 3 k-points): 9 s on 16 vCPUs (Intel Xeon).", "HSE06 single point (12 atoms, 24 k-points): 5 s on 16 vCPUs (AMD EPYC).", "HSE06+SOC single point (12 atoms, 24 k-points): 63 s on 16 vCPUs (Intel Xeon).", "Together these used 21 vCPU-minutes."]}}